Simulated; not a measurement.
{"formula": "KNa2YSi6O15", "space_group": "Imma", "property": "spin–orbit splittings at the band edges", "method": {"name": "r²SCAN with spin–orbit coupling", "program": "dft", "known_error": "In our tests on 11 semiconductors with no atom heavier than tellurium, r²SCAN's split-off energies were typically 5% under the measured ones (in Carrier and Wei, arXiv:cond-mat/0403409), while its gaps are usually too narrow, and its spin splittings have had only one test against measurement (Sakano et al., arXiv:1205.3005)."}, "notes": ["The bands, and so the gap, were made self-consistent with spin–orbit coupling, with no atom moved.", "The crystal has an inversion, which with time reversal keeps every level twofold, so no band's spins are split.", "Coordinates of k are in the reciprocal axes of the conventional cell.", "The remaining notes are on the crystal's structure and ground state.", "The gap in r²SCAN is typically 20 to 30% too narrow, by our tests."], "values": {"r²SCAN_gap_without_the_coupling_eV": 5.6, "r²SCAN_gap_with_the_coupling_eV": 5.6, "valence_top_at": "near k = (0.47, 0.03, 0)", "conduction_bottom_at": "Γ", "valence_spin_splitting_meV": 0, "valence_spin_splitting_coefficient_α_eV_Å": 0, "conduction_spin_splitting_meV": 0, "conduction_spin_splitting_coefficient_α_eV_Å": 0}, "structure": {"cell": {"a": 8.567, "b": 14.973, "c": 10.611}, "sites": [["K", "4e", 0, 0.25, 0.1803], ["Na", "8g", 0.25, 0.508, 0.25], ["Y", "4a", 0, 0, 0], ["Si", "8h", 0, 0.15, 0.7154], ["Si", "16j", 0.1722, 0.1456, 0.4686], ["O", "4e", 0, 0.25, 0.7749], ["O", "8h", 0, 0.0724, 0.8163], ["O", "8h", 0, 0.1202, 0.408], ["O", "8i", 0.2043, 0.25, 0.429], ["O", "16j", 0.1526, 0.1391, 0.6218], ["O", "16j", 0.1906, 0.0862, 0.0847]], "relaxed_in": "r²SCAN", "starting_structure": "a calculated one from the Materials Project"}, "ground_state": {"method": "r²SCAN", "program": "dft", "energy_above_hull_meV_per_atom": 0, "magnetic_order": "none"}, "notes_on_the_results": {"notes": ["Without the coupling, neither edge is a threefold level that lies clear of the other bands, so no split-off energy is given."]}, "run_times": {"this_property": ["r²SCAN+SOC single point with band energies (50 atoms, 16 k-points, with a search for the band edges over many further k-points): 49 s on 16 vCPUs (AMD EPYC)."]}}